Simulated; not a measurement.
{"formula": "Bi2SeCl2", "space_group": "C2/m", "property": "relaxed structure and formation energy", "method": {"name": "r²SCAN+rVV10", "program": "dft"}, "notes": ["A learned potential took the relaxation's first steps, and DFT finished it. No distortion of lower symmetry was looked for, except any that an order of spins or orbitals brings, so the crystal may be unstable against one.", "The hull is built from a list of measured and predicted phases of these elements, in the same method. Most of those were relaxed by a learned potential and then loosely by DFT, which in a few left the potential's cell as it was.", "Without spin–orbit coupling, which lowers free atoms of Tl, Pb, Bi and Po, the cohesive energy is too high.", "A label such as Bi1 counts that element's sites, in the structure's order.", "The formation energy is relative to rhombohedral Bi, trigonal Se and Cl₂ molecules.", "Our list of phases has no other structure of this formula, so none was compared.", "Without spin–orbit coupling, the gap in r²SCAN+rVV10 of a compound of Pb, Bi or Po can be far wider than the real one, as it is in PbTe and Bi₂Te₃.", "With spin–orbit coupling a gap in r²SCAN+rVV10 is usually too narrow, so it needn't be nearer the real one than the gap without."], "structure": {"cell": {"a": 17.085, "b": 4.255, "c": 8.63, "beta": 104.65}, "sites": [["Bi", "4i", 0.1264, 0, 0.4564], ["Bi", "4i", 0.3165, 0, 0.0555], ["Se", "4i", 0.2822, 0, 0.3553], ["Cl", "4i", 0.0499, 0, 0.6982], ["Cl", "4i", 0.3958, 0, 0.7817]], "relaxed_in": "r²SCAN+rVV10", "before_relaxation": {"source": "a calculated one from the Alexandria database", "space_group": "C2/m", "cell": {"a": 17.369, "b": 4.346, "c": 8.707, "beta": 103.69}, "sites": [["Bi", "4i", 0.1269, 0, 0.4588], ["Bi", "4i", 0.3155, 0, 0.0547], ["Se", "4i", 0.2837, 0, 0.3584], ["Cl", "4i", 0.0492, 0, 0.6977], ["Cl", "4i", 0.3905, 0, 0.776]]}}, "values": {"formation_energy_eV_per_atom": -0.773, "energy_above_hull_meV_per_atom": 47, "cohesive_energy_eV_per_atom": 2.86, "band_gap_eV": 0.88, "gap_is_direct": false, "least_direct_gap_eV": 0.98, "density_g_per_cm3": 6.21, "volume_Å3_per_atom": 30.35, "magnetic_order": "none", "formation_energy_with_spin_orbit_eV_per_atom": -0.697, "band_gap_with_spin_orbit_eV": 0.0, "states_at_fermi_level_with_spin_orbit_per_eV_per_atom": null, "dimensions_of_bonding": 3, "is_polar": false, "nearest_neighbours_Å": {"Bi–Cl": 2.73, "Bi–Se": 2.79}, "neighbours": {"Bi1": "4 Cl (1 at 2.73, 2 at 2.91 and 1 at 2.97 Å) and 3 Se (2 at 2.88 and 1 at 3.00 Å)", "Bi2": "1 Se at 2.79 Å, 1 Cl at 3.01 Å and 2 Bi at 3.08 Å [2 more Cl at 3.43 Å]", "Se": "4 Bi (1 at 2.79, 2 at 2.88 and 1 at 3.00 Å)", "Cl1": "2 Bi at 2.73 and 2.97 Å (106° apart)", "Cl2": "3 Bi (2 at 2.91 and 1 at 3.01 Å)"}, "lowest_mixture_of_other_formulas": [{"formula": "BiSeCl", "space_group": "Pnma", "share_of_atoms": 0.6, "formation_energy_eV_per_atom": -0.82, "structure_is_from": "the Materials Project"}, {"formula": "BiCl3", "space_group": "Cmc2_1", "share_of_atoms": 0.267, "formation_energy_eV_per_atom": -1.23, "structure_is_from": "our own calculations"}, {"formula": "Bi", "share_of_atoms": 0.133}], "energy_above_that_mixture_meV_per_atom": 47}, "notes_on_the_results": {"notes": ["The values with spin–orbit coupling rest on a further run, with no atom moved. All the others leave it out. In our tests on four compounds of Pb, formation energies lay 0.12 eV per atom below measured enthalpies on average without the coupling, and 0.03 below with it. Its states at the Fermi level have no value with spin–orbit coupling, since the mesh of k-points doesn't resolve so few.", "Through its 3 Se and 4 Cl, Bi1 shares edges with 5 Bi, and corners with 5 Bi. Through its 1 Se and 1 Cl, Bi2 shares corners with 5 Bi (Bi–Se/Cl–Bi 108 to 133°).", "No moments survive from a start with parallel spins.", "The band gap is indirect, from the zone-boundary point k = (0, 0, 0.5) to a point near k = (0.5, 0, −0.33). At their nearest, the two edges' k-points lie 0.25 Å⁻¹ apart. The least direct gap lies at the zone-boundary point k = (0, 0, 0.5). Here k is in the reciprocal axes of the conventional cell.", "With spin–orbit coupling any gap is at most 0.05 eV."], "on_the_method": {"known_error": "On compounds with a large volume per atom in our tests, it missed measured formation enthalpies by 0.06 eV per atom and volumes by 1.7% on average. Its competing phases and elements may have used any of our builds. Put on one zero, their energies agreed within 0.13 meV per atom in nine of ten, but about one magnetic run in fifty ended in another state."}}, "run_times": {"relaxation_and_ground_state": ["The learned potential PET-MAD, first guess at the structure, which DFT may not use (10 atoms): 16 s on 4 vCPUs (AMD EPYC).", "r²SCAN+rVV10 single point, 2 runs (10 atoms): 11 s (24 k-points) and 21 s (36 k-points, spin-polarised) on 4 vCPUs (Intel Xeon).", "r²SCAN+rVV10 relaxation, 2 runs (10 atoms): 15 s (135 k-points, 2 steps) and 32 s (80 k-points, 9 steps) on 16 vCPUs (Intel Xeon).", "r²SCAN+rVV10 single point with band energies (10 atoms, 36 k-points, bands at 66 k-points): 15 s on 16 vCPUs (Intel Xeon).", "r²SCAN+rVV10 single point with band energies (10 atoms, 36 k-points, bands at 25 k-points): 23 s on 4 vCPUs (Intel Xeon).", "r²SCAN+rVV10+SOC single point with band energies (10 atoms, 24 k-points, bands at 11 k-points): 11 s on 16 vCPUs (Intel Xeon).", "r²SCAN+rVV10+SOC single point with density of states (10 atoms, 80 k-points, 640-point k-mesh for the density of states): 4.2 min on 16 vCPUs (Intel Xeon).", "Together these used 91 vCPU-minutes."]}}